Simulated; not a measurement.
{"formula": "Y3TaO7", "space_group": "P-1", "property": "lattice thermal conductivity", "of": {"temperature_K": 600}, "method": {"name": "the phonons' Boltzmann equation with three-phonon, four-phonon and isotope scattering, and wave-like tunnelling between branches, on forces from r²SCAN", "program": "The DFT code, phono3py 4.13 and FourPhonon 1.3, with our own scripts for the force constants", "known_error": "In our tests near 300 K, some in PBEsol, crystals that were too anharmonic for this method or had imaginary modes came out at 0.3 to 4 times the measured value."}, "notes": ["The crystal is taken as perfectly ordered, and any mixing of its elements on one kind of site, as in a solid solution, would usually lower the conductivity, and greatly if their masses differ widely.", "An element's sites are numbered in the order in which the structure lists them.", "Wavevectors q are in the reciprocal axes of the conventional cell.", "The values leave out spin–orbit coupling.", "The remaining notes are on the crystal's structure and ground state.", "In a wide-gap oxide of Ti, V, Nb, Ta, Mo or W, the gap in r²SCAN is typically 0 to 15% below the measured edge of absorption, by our tests."], "caution": "Some of these results are doubtful; see the notes after them.", "values": {"conductivity_W_per_m_K": null}, "structure": {"cell": {"a": 6.335, "b": 6.447, "c": 7.539, "alpha": 73.19, "beta": 89.79, "gamma": 82.39}, "sites": [["Y", "2i", 0.2633, 0.4634, 0.3838], ["Y", "2i", 0.2643, 0.4576, 0.8904], ["Y", "2i", 0.4555, 0.9927, 0.75], ["Ta", "1a", 0, 0, 0], ["Ta", "1b", 0, 0, 0.5], ["O", "2i", 0.0751, 0.6689, 0.1045], ["O", "2i", 0.079, 0.6768, 0.5542], ["O", "2i", 0.0863, 0.9599, 0.7607], ["O", "2i", 0.2906, 0.068, 0.0174], ["O", "2i", 0.2911, 0.0704, 0.4492], ["O", "2i", 0.443, 0.3474, 0.6647], ["O", "2i", 0.4602, 0.3612, 0.1595]], "relaxed_in": "r²SCAN", "starting_structure": "a guess, made by putting other elements into another crystal's structure, and relaxing or resizing it with learned potentials"}, "ground_state": {"method": "r²SCAN", "program": "dft", "energy_above_hull_meV_per_atom": 0, "magnetic_order": "none"}, "notes_on_the_results": {"notes": ["The conductivity isn't settled, since at 600 K the calculated widths of its phonons are on average 8.7% of their frequencies, and we trust this perturbation theory only up to 8%. The fitted force constants give no imaginary phonon.", "The solution itself came to 1.97 W/(m K), as a mean over directions. That and the figures below may be far off, and count as no values. In our tests, crystals that were too anharmonic mostly came out at 0.4 to 0.9 times their measured conductivities, but CuI at 4 times. The force constants were fitted to the forces in 142 randomly displaced supercells, with Born charges found by perturbation theory with r²SCAN.", "By direction, the solution came to 1.95 W/(m K) along a, 1.91 along b and 2.12 along c, and its principal values are 1.68, 2.04 and 2.19. The lowest lies 39° from the normal to a and c.", "The heat capacity is 2.92 MJ/(m³ K). In displacements as large as classical thermal motion's, the cubic forces are 20% of the harmonic ones. The strongest bonds set that figure, which says little of a loosely held atom. Over all the modes, most of which carry little heat, the phonons' widths are on average 8.7% of their frequencies. Four-phonon collisions make 20% of the scattering of those that carry the heat.", "Half of the heat is carried by phonons below 52 cm⁻¹, and nine tenths below 398, in a spectrum that reaches 901. Half is carried by free paths of over 15 nm, in modes that hold 0.30% of the heat capacity. Half is carried by phonons that are faster than 3.3 km/s, and half by those that live longer than 4.0 ps. These medians follow whichever modes still carry the heat, so more scattering can raise them.", "By frequency, in steps of 100 cm⁻¹ from zero, the shares of the heat are 71, 12, 4, 3, 2, 2 and 2%, with 4% above 700. By branch, counted from the lowest at each wavevector, the first 6 carry 18, 34, 17, 2, 2 and 1%, and the other 60 together 27%.", "These are the 8 modes with the largest shares of the heat on this mesh of 343 wavevectors, each with its number of equivalent wavevectors, its frequency, speed and lifetime, and their joint share: branch 2 at q = (0, 0, 1/7), ×2, 26 cm⁻¹, 3.9 km/s, 30 ps, 5.4%; branch 3 at q = (1/7, 0, 0), ×2, 51 cm⁻¹, 6.6 km/s, 8.2 ps, 5.3%; branch 2 at q = (1/7, 1/7, 0), ×2, 39 cm⁻¹, 3.5 km/s, 23 ps, 3.7%; branch 2 at q = (1/7, 0, −1/7), ×2, 38 cm⁻¹, 3.6 km/s, 16 ps, 2.6%; branch 3 at q = (0, 0, 1/7), ×2, 45 cm⁻¹, 6.7 km/s, 4.6 ps, 2.5%; branch 1 at q = (1/7, 0, 0), ×2, 27 cm⁻¹, 3.6 km/s, 11 ps, 2.2%; branch 3 at q = (0, 1/7, 0), ×2, 48 cm⁻¹, 5.8 km/s, 4.3 ps, 2.1%; branch 2 at q = (1/7, 0, 0), ×2, 28 cm⁻¹, 3.6 km/s, 10 ps, 2.1%. The modes nearest Γ also stand for the longer waves that the mesh misses, so their shares, and those of the lowest frequencies, depend on the mesh. The four-phonon rates are sampled at random, so the lifetime and share of a mode that is scattered mostly that way can be far off.", "It would be 16% higher without four-phonon scattering, the same with one isotope of each element, and the same by relaxation times. Tunnelling between modes gives 46% of it, or 0.91 W/(m K), which is left out of the shares of the heat above. Our own correction for the longest sound waves, which phono3py's mesh samples poorly, gives 10% of the conductivity. In grains of 100 nm, whose walls scatter every phonon, it is 1.76 W/(m K), or 89% as much. That includes 0.91 W/(m K) of tunnelling, which was calculated again with the walls' scattering added to the modes' widths. Of the heat in those grains, tunnelling aside, half is carried below 65 cm⁻¹ and nine tenths below 492, and the lowest three branches carry 62%. With tunnelling, the conductivity within such a grain is 1.69 W/(m K) along a, 1.76 along b and 1.91 along c. Tunnelling isn't calculated again for the mean values without four-phonon scattering and with one isotope of each element, but is held at 0.91 W/(m K).", "By the fitted force constants, the lowest optical mode at Γ is 79 cm⁻¹, with 47% of its kinetic energy on Y (34% on Y2), 37% on Ta (27% on Ta2 and 10% on Ta1) and 16% on O; and the lowest mode of the waves that double the cell, at q = (1/2, 1/2, 1/2), is 30 cm⁻¹, with 53% of its kinetic energy on O (24% on O3 and 19% on O2), 33% on Y (24% on Y2) and 14% on Ta (14% on Ta1). Under 40 cm⁻¹ the fit can be off by tens of cm⁻¹, and can hide a weak instability. A mode can be low because its atoms are heavy, so these shares needn't show which atom is held most loosely.", "At 600 K its phonons are strongly damped. Heat then also shifts their frequencies, which is left out, and can change the value by a third or more.", "A separate calculation of its harmonic spectrum, by frozen waves, found no imaginary mode at its own wavevectors."]}, "run_times": {"this_property": ["Drawing of randomly displaced supercells: 6 s on 4 vCPUs (AMD EPYC).", "r²SCAN single point, 110 runs: from 8 s (66 atoms, 2×2×2 k-mesh) to 31 s (110 atoms, 4 k-points) on 16 vCPUs, summing to 26 min.", "r²SCAN single point, 36 runs: from 18 s to 27 s (both of those: 66 atoms, 4 k-points) on 4 vCPUs (AMD EPYC), summing to 14 min.", "r²SCAN DFPT permittivity and Born charges with their ground state (22 atoms, 36 k-points, further k-points of its own for the field's response): 16 s on 16 vCPUs (AMD EPYC).", "phono3py and FourPhonon, phonon Boltzmann transport with three-phonon scattering and randomly sampled four-phonon processes, after a fit of force constants to given forces (22 atoms, 343 three-phonon q-points): 22 min on 16 vCPUs (AMD EPYC).", "Together these used 14 vCPU-hours."]}}